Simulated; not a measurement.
{"formula": "ZrRhCuGa", "space_group": "F-43m", "property": "orbital make-up of the electronic states", "method": {"name": "r²SCAN, with Löwdin's projections of the states", "program": "our DFT code", "known_error": "In our tests on 61 crystals, our DFT code and VASP agreed within 0.05 eV on a centre and 1 point on a share nine times in ten, but another choice of orbitals often changes a share by 10 to 60% of itself, and typically moves a centre by 0.1 eV, or by 0.3 for an early metal's d and 0.7 for a metal's p."}, "notes": ["Our DFT code projects the states on free atoms' orbitals, made orthogonal by Löwdin's method, and our own script averages over energy, so counts and shares are approximate.", "A shell's centre is the mean energy of the middle 80% of its filled states, over all its element's atoms, and its marks are the means around their 10% and 90% points. Its count includes its share of the bonds, so a formally empty shell has one too.", "Energies are from the Fermi level, and states are counted down to −12 eV, or −17 for Zr 4d, Ga 4s and Ga 4p. A shell may have gaps between its marks, so its centre is a mean and needn't be a level. Weight in a distant band can pull a mark far out, and the centre too.", "Densities of states are of both spins, and are converged to about 5%, except beside narrow peaks and in dips. Those at the Fermi level are averaged over about 0.1 eV, so beside a steep edge they take in its tail.", "The rest of the states lies in shells that aren't named, such as most elements' outer s, or in no orbital, as between the atoms. Most metals' empty p shells aren't projected on, so their neighbours' counts and shares take in part of that weight."], "structure": {"cell": {"a": 6.261}, "sites": [["Zr", "4a", 0, 0, 0], ["Rh", "4c", 0.25, 0.25, 0.25], ["Cu", "4d", 0.75, 0.75, 0.75], ["Ga", "4b", 0.5, 0.5, 0.5]], "relaxed_in": "r²SCAN", "starting_structure": "a calculated one from the Open Quantum Materials Database"}, "values": {"filled_shells": {"Zr 4d": {"electrons_per_atom": 3.1, "centre_eV": -2.74, "lower_mark_eV": -5.8, "upper_mark_eV": -0.3}, "Rh 4d": {"electrons_per_atom": 8.3, "centre_eV": -2.76, "lower_mark_eV": -4.5, "upper_mark_eV": -1.3}, "Cu 3d": {"electrons_per_atom": 9.7, "centre_eV": -3.45, "lower_mark_eV": -4.2, "upper_mark_eV": -2.3}, "Ga 4s": {"electrons_per_atom": 1.2, "centre_eV": -7.17, "lower_mark_eV": -8.5, "upper_mark_eV": -2.3}, "Ga 4p": {"electrons_per_atom": 2.6, "centre_eV": -3.2, "lower_mark_eV": -5.5, "upper_mark_eV": -0.5}}, "states_at_the_fermi_level_per_eV_per_atom": 0.64, "mean_states_per_eV_per_atom_in_ranges_from_the_fermi_level": {"−1.5 to 0 eV": 0.55, "−0.3 to 0 eV": 0.67, "0 to 0.3 eV": 0.67, "0 to 1.5 eV": 0.31}, "shares_at_the_fermi_level_percent": {"Zr 4d": 42, "Rh 4d": 20, "Ga 4p": 19, "Cu 3d": 11, "Ga 4s": 1, "the rest": 7}, "states_at_the_fermi_level_per_eV_per_atom_of_its_element": {"Zr 4d": 1.08, "Rh 4d": 0.52, "Cu 3d": 0.27, "Ga 4s": 0.031, "Ga 4p": 0.48}}, "ground_state": {"method": "r²SCAN", "program": "our DFT code", "energy_above_hull_meV_per_atom": 105, "magnetic_order": "none"}, "notes_on_the_results": {"notes": ["Within 1.5 eV of the Fermi level the density of states, per eV and atom and averaged over about 0.1 eV, is highest (0.81) at −0.95 eV. It stays above half of that from −1.13 to +0.38 eV. Within 1.5 eV of the Fermi level it is lowest (0.12) at +0.60 eV."]}, "run_times": {"this_property": ["Our DFT code, r²SCAN single point with density of states (4 atoms, 10×10×10 k-mesh, 18×18×18 k-mesh for the density of states): 36 s on 4 vCPUs (Intel Xeon)."]}}